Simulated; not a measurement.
{"formula": "SrV4O10", "space_group": "P-1", "property": "magnetic ordering temperature, exchange couplings and magnons", "method": {"name": "r²SCAN+U (U = 1 eV on V) fit to collinear orders' energies, with a classical Monte Carlo", "program": "The DFT code and UppASD 6.0.2", "known_error": "On oxides and fluorides with a U it was mostly too low, and came within a quarter of the measured ordering temperature for 7 of 9 in our first test but only 1 of 11 in a second, where it gave 0.1 to 2 times the measured one, and it was far too high for a ferromagnetic iodide."}, "notes": ["These values belong to the calculated collinear order, which may well not be the real one, and another order would have others.", "The couplings are from the energies of collinear orders, with the relaxed crystal held. 27 runs were made, in cells of up to 60 atoms. The k-meshes have 12 to 24 points.", "The Curie–Weiss temperature is much rougher than an ordering temperature, and can have the wrong sign where couplings compete.", "A coupling's neighbours are the number of such pairs that an atom of its first site has, on average.", "With the same couplings, quantum spins S would have mean-field and Curie–Weiss temperatures (S + 1)/S times as large as these classical ones.", "With a U the couplings and magnons may still be too strong. Classical spins order too low, which can hide that in the temperature.", "An element's sites are numbered as they come in the structure.", "The remaining notes are on the crystal's structure and ground state.", "r²SCAN+U can choose the wrong magnetic order, or give one to a crystal that really has none.", "A U can give moments to a compound with one d electron that really has none, as it does the metal SrVO₃, and VO₂, whose ions really pair."], "caution": "Some of these results are doubtful; see the notes after them.", "values": {"curie_temperature_K": 10, "mean_field_temperature_K": 23, "curie_weiss_temperature_K": 22, "model_keeps_the_order": true, "magnon_bandwidth_meV": 22, "mean_spins_with_what_they_induce_μB": {"V2": 1.0, "V4": 1.0}, "chief_couplings": [{"pair": "V2–V4", "distance_Å": 2.99, "neighbours": 1, "J_meV": 1.39}, {"pair": "V2–V4", "distance_Å": 5.04, "neighbours": 2, "J_meV": 0.31}, {"pair": "V2–V4", "distance_Å": 5.06, "neighbours": 1, "J_meV": -0.5}, {"pair": "V2–V4", "distance_Å": 5.17, "neighbours": 1, "J_meV": 0.83}, {"pair": "V2–V4", "distance_Å": 5.9, "neighbours": 1, "J_meV": 0.52}, {"pair": "V2–V2", "distance_Å": 3.33, "neighbours": 1, "J_meV": 1.34}, {"pair": "V2–V2", "distance_Å": 6.16, "neighbours": 2, "J_meV": 1.12}, {"pair": "V4–V4", "distance_Å": 3.45, "neighbours": 1, "J_meV": 0.31}, {"pair": "V4–V4", "distance_Å": 6.16, "neighbours": 2, "J_meV": 1.0}]}, "structure": {"cell": {"a": 6.156, "b": 7.34, "c": 8.948, "alpha": 89.87, "beta": 87.73, "gamma": 72.61}, "sites": [["Sr", "2i", 0.1813, 0.2065, 0.0157], ["V", "2i", 0.1188, 0.9655, 0.661], ["V", "2i", 0.1334, 0.471, 0.6604], ["V", "2i", 0.4579, 0.3808, 0.3394], ["V", "2i", 0.4737, 0.8871, 0.336], ["O", "2i", 0.0751, 0.4939, 0.8424], ["O", "2i", 0.0836, 0.9643, 0.8448], ["O", "2i", 0.1563, 0.9655, 0.397], ["O", "2i", 0.1743, 0.4531, 0.4094], ["O", "2i", 0.198, 0.1935, 0.646], ["O", "2i", 0.2044, 0.7052, 0.6292], ["O", "2i", 0.4344, 0.3631, 0.1625], ["O", "2i", 0.4506, 0.9186, 0.1544], ["O", "2i", 0.4697, 0.8777, 0.6019], ["O", "2i", 0.4703, 0.3875, 0.6326]], "relaxed_in": "r²SCAN+U (U = 1 eV on V)", "starting_structure": "a calculated one from the Materials Project"}, "ground_state": {"method": "r²SCAN+U", "program": "dft", "energy_above_hull_meV_per_atom": 0, "magnetic_order": "ferromagnetic", "kind_of_order_is_decided_in_this_method": false}, "notes_on_the_results": {"notes": ["They are fitted to E = −Σ J e·e over pairs of unit vectors, so a positive J favours parallel spins. There are 16 couplings, out to 6.3 Å, which take in those of longer bonds. Of the couplings, 6 are too small to tell from none, and taken as none. The fit misses the energies by 0.16 meV per spin, where those energies span 5.3 meV per spin. So large a misfit could hide weak couplings that matter, so the results are rough.", "All of one atom's couplings add up to: V2 +6.44, V4 +5.18 meV.", "In the model this order is stable against every small turn, so no spiral, canting or other order lies lower.", "Its layers or chains are hardly coupled, or their couplings cancel, and a lone layer or chain of such spins never quite orders. So the Monte Carlo's figure is only an estimate: the temperature at which the order spreads across the finite sample that was simulated, or across one of its layers. Whether and where the real crystal orders would depend on its anisotropy and on quantum fluctuations, which are left out.", "The magnons are from linear spin-wave theory without anisotropy, and some spins twist almost freely, at least in one direction, so no stiffness is given for the long waves.", "The remaining notes are on the crystal's structure and ground state.", "The magnetic order is undecided, since the lowest states are too close to rank with confidence."]}, "run_times": {"this_property": ["r²SCAN+U single point, 27 runs (spin-polarised): from 20 s (30 atoms, 24 k-points) to 2.9 min (60 atoms, 18 k-points) on 16 vCPUs, summing to 34 min.", "UppASD, classical Heisenberg Monte Carlo temperature scan with the model's ground state and spin waves (4 spins and 18 couplings per cell, supercells of some thousands of spins): 31 s on 16 vCPUs (AMD EPYC).", "Together these used 9.1 vCPU-hours."]}}